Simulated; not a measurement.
{"formula": "RbLiCrO4", "space_group": "P31c", "property": "Seebeck coefficient against doping and temperature", "of": {"carriers": "holes"}, "method": {"name": "Boltzmann equation at a constant relaxation time, on r²SCAN's bands with spin–orbit coupling", "program": "The DFT code and BoltzTraP2 26.3.1", "known_error": "In our only tests with gaps over 1 eV in r²SCAN, on three oxides and TiCoSb, whose gaps reach 2.2 eV, it fell short of all 14 measured coefficients, typically by a third. Our checks add no k-points between the lines that a note describes, so a value can occasionally be off by several times what they show, above all where many bands cross near an edge, as in a supercell."}, "notes": ["Each mass is that of one parabolic band with as many holes and the same conductivity or Seebeck coefficient.", "The values without an axis are for grains of all orientations side by side.", "While one sign of carrier conducts, the coefficient depends on how the relaxation time changes with energy, and not on its length. The second set of values has scattering in proportion to the density of states, which in doped crystals missed measurements by more, nearly always falling short, and sometimes had the wrong sign.", "Doping only moves the Fermi level in the static crystal's bands, which is crude at 10²¹ per cm³. Phonon drag and polarons are left out, and whether the crystal can be so doped or so heated isn't calculated.", "The remaining notes are on the crystal's structure and ground state.", "In a chromate or an alkali metal's vanadate, the gap in r²SCAN can be too wide, as four were by 15 to 23% in our tests."], "caution": "Some of these results are doubtful; see the notes after them.", "values": {"net_doping_per_cm3": [1e+18, 1e+19, 1e+20, 1e+21], "seebeck_coefficient_microvolt_per_K": {"300 K": [751, 553, 357, 175], "600 K": [824, 626, 428, 231], "900 K": [855, 657, 458, 260]}, "seebeck_coefficient_with_scattering_by_density_of_states_microvolt_per_K": {"300 K": [672, 474, 280, 116], "600 K": [777, 579, 381, 191], "900 K": [822, 624, 426, 230]}, "seebeck_coefficient_by_axis_microvolt_per_K": {"a": {"300 K": [735, 537, 340, 156], "600 K": [810, 611, 413, 217], "900 K": [848, 650, 452, 254]}, "c": {"300 K": [760, 561, 365, 183], "600 K": [830, 632, 434, 236], "900 K": [858, 660, 461, 262]}}, "conductivity_over_relaxation_time_1e18_per_ohm_m_s": {"300 K": [0.0064, 0.064, 0.64, 5.9], "600 K": [0.0048, 0.048, 0.48, 4.5], "900 K": [0.0036, 0.036, 0.36, 3.4]}, "conductivity_over_relaxation_time_by_axis_1e18_per_ohm_m_s": {"a": {"300 K": [0.0033, 0.033, 0.32, 2.9], "600 K": [0.0022, 0.022, 0.21, 2.0], "900 K": [0.0015, 0.015, 0.15, 1.4]}, "c": {"300 K": [0.013, 0.13, 1.3, 12], "600 K": [0.01, 0.1, 1.0, 9.7], "900 K": [0.0077, 0.077, 0.77, 7.4]}}, "fermi_level_below_the_valence_band_top_eV": {"300 K": [-0.15, -0.1, -0.03, 0.04], "600 K": [-0.38, -0.26, -0.14, -0.01], "900 K": [-0.62, -0.45, -0.27, -0.08]}, "conductivity_mass_in_electron_masses": {"300 K": [4.4, 4.4, 4.4, 4.7], "600 K": [5.9, 5.9, 5.9, 6.2], "900 K": [7.9, 7.9, 7.9, 8.3]}, "seebeck_mass_in_electron_masses": {"300 K": [7.4, 7.4, 7.4, 7.7], "600 K": [6.5, 6.5, 6.5, 6.2], "900 K": [5.5, 5.5, 5.5, 5.3]}, "highest_power_factor_over_relaxation_time_1e10_W_per_m_K2_s": {"300 K": 18, "600 K": 24, "900 K": 23}, "doping_at_that_power_factor_per_cm3": {"300 K": 1e+21, "600 K": 1e+21, "900 K": 1e+21}, "seebeck_coefficient_at_that_power_factor_microvolt_per_K": {"300 K": 175, "600 K": 231, "900 K": 260}, "gap_of_these_bands_eV": 3.26}, "structure": {"cell": {"a": 5.365, "c": 9.187}, "sites": [["Rb", "2a", 0, 0, 0], ["Li", "2b", "1/3", "2/3", 0.1849], ["Cr", "2b", "1/3", "2/3", 0.7966], ["O", "2b", "1/3", "2/3", 0.9753], ["O", "6c", 0.0371, 0.3841, 0.7397]], "relaxed_in": "r²SCAN", "starting_structure": "a calculated one from the Materials Project"}, "ground_state": {"method": "r²SCAN", "program": "dft", "energy_above_hull_meV_per_atom": 0, "magnetic_order": "none"}, "notes_on_the_results": {"notes": ["The bands have a gap of 3.26 eV, against a gap of 3.27 eV without spin–orbit coupling.", "Within 0.3 eV of their top, the valence bands have maxima at Γ (one valley), at Γ (one valley, 0.02 eV lower), at A (one valley, shared by 3 bands of one spin, 0.23 eV lower), at a point near k = (0.33, 0.33, 0.02) (2 valleys, 0.23 eV lower) and further off at other points. Here k is in the reciprocal axes of the conventional cell. Valleys with a barrier of under 15 meV between them count as one. Where the coupling parts the spins, a valley that is named for a point may lie beside it. Where two bands cross, the interpolation can make the crossing look like a valley.", "The sums count the calculated bands' states within 1.2 eV of the band edges, with BoltzTraP2's limit on the Fermi function's argument (fd._FD_XMAX) set to 60. For the second set, our script finds the mean squared velocity at each energy in bins of 0.005 meV, on up to eight randomly shifted k-meshes.", "BoltzTraP2 interpolated the bands from 239 k-points that symmetry leaves distinct, and misses further points near the edges by about 1 meV. The crystal's lattice planes lie up to 9.2 Å apart, so each k-point near a band edge was put on a line of 16 across the zone, at right angles to those planes. As a check, the sums were repeated with lines of half as many, and with a Fourier series that is smoother from one line to the next, each time with other random shifts. That changes the given tables of Seebeck coefficients and conductivities by 4% or less, with a coefficient's size taken as at least 86 μV/K and at most 500.", "The highest power factor is sought among the dopings of 10¹⁷ to 10²¹ per cm³ that give the coefficient the carriers' own sign, and leave the Fermi level within 0.5 eV of the gap. At 300, 600 and 900 K it is still rising at one of those limits."]}, "run_times": {"this_property": ["r²SCAN+SOC single point with band energies, 2 runs (14 atoms, 48 k-points): 17 s (bands at 28 k-points) and 23 s (bands at 80 k-points) on 16 vCPUs (AMD EPYC).", "r²SCAN+SOC single point with band energies (14 atoms, 48 k-points, bands at 173 k-points): 69 s on 16 vCPUs (Intel Xeon).", "BoltzTraP2, band interpolation and Boltzmann transport, 3 runs (14 atoms, 20 bands): from 64 s to 73 s (both of those: 239 irreducible k-points) on 4 vCPUs (AMD EPYC), summing to 3.5 min.", "BoltzTraP2, band interpolation and search for valleys (14 atoms, 20 bands, 72 irreducible k-points): 2 s on 4 vCPUs (AMD EPYC).", "Together these used 43 vCPU-minutes."]}}